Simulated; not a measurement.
{"series": "HCOOH* + I* → HCOO* + HI* on Mo(321)", "what_changes": "the layer that covers the face", "about": "These values are gathered from the members' own records, and the series may have further members that aren't given here. A pair of members is compared in the methods that have both. The methods disagree on it if two put it in opposite orders, each by more than any stated margin, and it's otherwise too close to tell if one is within that margin. Signs are counted likewise. A percentage is null where the mean size is within the margin. Agreement between methods doesn't show that they're right.", "quantities": [{"quantity": "the top above the reactants, in eV", "methods_and_checks": ["Plane-wave PAW DFT. rev-vdW-DF2 made the structures and vibrations, from starts that learned potentials proposed, and r²SCAN+rVV10, optB88-vdW and RPBE are single points on those structures. optB88-vdW is close kin to rev-vdW-DF2, so their agreement shows little. RPBE has no dispersion, so it binds large fragments too weakly, to the slab and to each other. A star marks what is adsorbed. Energies are electronic, with no zero-point energy unless they say so. PET-MAD ran with D3 dispersion. A covered cell keeps its whole layer, and no barrier to getting through that is counted. Against 15 barriers of small molecules on Ru, Rh, Ir and NiAl, derived from measurements (three are those of functionals that match molecular beams, one of them RPBE), the mean absolute error was 0.41 eV (46% of the mean size) in rev-vdW-DF2, 0.50 (55%) in r²SCAN+rVV10, 0.35 (39%) in optB88-vdW and 0.16 (18%) in RPBE. On average rev-vdW-DF2 put the 7 from the gas 0.56 eV (77%) too low, the 5 splittings on the surface 0.29 eV (31%) too low and the 3 recombinations 0.28 eV (22%) too high. In rev-vdW-DF2, 29 differences between them of over 0.2 eV (0.87 on average) were 58% off, and 86% had the right sign. So rev-vdW-DF2 missed our pass mark (0.2 eV and 25%, with differences under 50% off and 85% right in sign). RPBE met it. Trends between faces are barely tested. No measured case had a halogen, a precursor or a large ligand, or was on Mo or a silicide. That check is of clean faces. Among spectators only two values were checked, water's binding among O on Ru and CO's barrier to burning among O on Rh (with 0.44 of a layer, against the measured 0.5), and the mean absolute error was 0.18 eV (20% of the mean size) in rev-vdW-DF2, 0.33 (37%) in r²SCAN+rVV10, 0.18 (21%) in optB88-vdW and 0.27 (30%) in RPBE. These are too few for a pass."], "members": [{"member": "none", "rev-vdW-DF2": 1.25, "r²SCAN+rVV10": 1.45, "optB88-vdW": 1.14, "RPBE": 1.13}, {"member": "I*, 6 in the cell, or 5.4 a nm²", "note": "On the lowest proposed path DFT couldn't converge this step's saddle, so the barrier is only an estimate, which may be too high or too low. Its own record lists doubts. ", "rev-vdW-DF2": 0.74, "r²SCAN+rVV10": 0.96, "optB88-vdW": 0.61, "RPBE": 0.4}], "agreement": {"margin": 0.05, "all methods but RPBE": {"on_each_member's_sign": {"agree": 2, "disagree": 0}, "on_each_pair's_order": {"agree": 1, "disagree": 0}}, "all methods": {"on_each_member's_sign": {"agree": 2, "disagree": 0}, "on_each_pair's_order": {"agree": 1, "disagree": 0}}, "r²SCAN+rVV10 against rev-vdW-DF2": {"on_each_member's_sign": {"agree": 2, "disagree": 0}, "on_each_pair's_order": {"agree": 1, "disagree": 0}, "mean_difference": 0.21, "mean_absolute_difference_as_percent_of_the_mean_size": 21.1, "mean_absolute_difference_in_changes_between_members_as_percent_of_their_mean_size": 3.9}, "optB88-vdW against rev-vdW-DF2": {"on_each_member's_sign": {"agree": 2, "disagree": 0}, "on_each_pair's_order": {"agree": 1, "disagree": 0}, "mean_difference": -0.12, "mean_absolute_difference_as_percent_of_the_mean_size": 12.1, "mean_absolute_difference_in_changes_between_members_as_percent_of_their_mean_size": 3.9}, "RPBE against rev-vdW-DF2": {"on_each_member's_sign": {"agree": 2, "disagree": 0}, "on_each_pair's_order": {"agree": 1, "disagree": 0}, "mean_difference": -0.23, "mean_absolute_difference_as_percent_of_the_mean_size": 23.1, "mean_absolute_difference_in_changes_between_members_as_percent_of_their_mean_size": 43.1}}}]}